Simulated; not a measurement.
{"formula": "CuAgAu3", "space_group": "C2/m", "property": "Mössbauer parameters", "of": {"nucleus": "197Au"}, "method": {"name": "r²SCAN", "program": "dft", "known_error": "Those of linear gold(I) were 11 to 38% too small, and those of square-planar gold(III) up to 1.9 mm/s off, most of all where the measured one is near zero."}, "notes": ["Spin–orbit coupling is left out, which can move the gradients at and beside Au. In our tests it moved some heavy elements' by next to nothing, and Bi's in Bi₂Se₃ by over half."], "caution": "The crystal's structure or ground state is in some doubt; see the notes after the results.", "values": {"sites": {"Au1": {"isomer_shift_mm_per_s": null, "quadrupole_splitting_mm_per_s": -0.64, "Vzz_1e21_V_per_m2": -5.68, "asymmetry": 0.59, "Vzz_axis": "along b (towards a neighbouring Au)"}, "Au2": {"isomer_shift_mm_per_s": null, "quadrupole_splitting_mm_per_s": 0.53, "Vzz_1e21_V_per_m2": 4.94, "asymmetry": 0.11, "Vzz_axis": "at 73° to its shortest bond (to Au)"}, "Au3": {"isomer_shift_mm_per_s": null, "quadrupole_splitting_mm_per_s": 0.25, "Vzz_1e21_V_per_m2": 2.18, "asymmetry": 0.72, "Vzz_axis": "at 84° to its shortest bond (to Au)"}}}, "structure": {"cell": {"a": 17.265, "b": 2.821, "c": 7.264, "beta": 110.52}, "sites": [["Cu", "4i", 0.1126, 0, 0.4791], ["Ag", "4i", 0.1748, 0, 0.9032], ["Au", "4i", 0.2481, 0, 0.328], ["Au", "4i", 0.4097, 0, 0.872], ["Au", "4i", 0.4706, 0, 0.3003]], "relaxed_in": "r²SCAN", "starting_structure": "a calculated one from the Alexandria database"}, "ground_state": {"method": "r²SCAN", "program": "dft", "energy_above_hull_meV_per_atom": 55, "magnetic_order": "none"}, "notes_on_the_results": {"notes": ["The parameters are for atoms at rest. Velocities are for the γ ray of 77.3 keV. The splitting has the sign of eQVzz, for the ground level's tabulated quadrupole moment Q of +547 mb (Stone, IAEA, INDC(NDS)-0833, 2021). A site's number counts its element's sites in the structure's order.", "At Au1 the isomer shift comes out as +0.60 mm/s.", "At Au2 the isomer shift comes out as +0.48 mm/s.", "At Au3 the isomer shift comes out as +1.04 mm/s.", "By Löwdin's projections in the DFT code, Au1's d orbitals hold 9.78 electrons, and dxy + dx²−y² − (dxz + dyz)/2 − dz² is +0.02, with z along the axis of Vzz; Au2's d orbitals hold 9.78 electrons, and dxy + dx²−y² − (dxz + dyz)/2 − dz² is −0.02, with z along the axis of Vzz; Au3's d orbitals hold 9.77 electrons, and dxy + dx²−y² − (dxz + dyz)/2 − dz² is −0.01, with z along the axis of Vzz. These counts move charge from anions to cations, so they compare only between sites with like neighbours, and to about 0.03 electron. A positive imbalance makes Vzz more positive, but uneven p orbitals, which aren't counted, often outweigh it.", "The isomer shift is against a source in Pt, from the density at the nucleus by a straight line that is fitted to the measured shifts of 12 sites. It misses those by nearly a fifth of their range, so the shift isn't given as a value.", "The remaining notes are on the crystal's structure and ground state.", "The crystal's relaxation moved far from the starting structure."]}, "run_times": {"this_property": ["r²SCAN single point with electric field gradients (10 atoms, 2,560 k-points): 1.9 min on 16 vCPUs (Intel Xeon).", "r²SCAN single point with electric field gradients on a coarser k-mesh as a check (10 atoms, 1,296 k-points): 77 s on 16 vCPUs (Intel Xeon).", "r²SCAN single point (10 atoms, 648 k-points): 36 s on 16 vCPUs (Intel Xeon).", "Together these used 60 vCPU-minutes."]}}